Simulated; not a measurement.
{"formula": "V6MoRh", "space_group": "Cmmm", "property": "relaxed structure and formation energy", "method": {"name": "r²SCAN", "program": "dft", "known_error": "On alloys and other crystals with few anions or none in our tests, it missed measured formation enthalpies by 0.05 eV per atom and volumes by 1.5% on average. Its competing phases and elements may have used one too. Put on one zero, their energies agreed within 0.13 meV per atom in nine of ten, but about one magnetic run in fifty ended in another state."}, "notes": ["A learned potential took the relaxation's first steps, and DFT finished it. No distortion of lower symmetry was looked for, except any that an order of spins or orbitals brings, so the crystal may be unstable against one.", "The hull is built from a list of measured and predicted phases of these elements, in the same method. Most of those were relaxed by a learned potential and then loosely by DFT, which in a few left the potential's cell as it was.", "In our tests the cohesive energies of 22 transition metals missed by 0.4 eV per atom on average, and a compound carries its elements' errors in proportion.", "The states at the Fermi level are averaged over about 0.1 eV.", "A label such as V1 counts that element's sites, in the structure's order.", "The formation energy is relative to bcc V, bcc Mo and fcc Rh.", "Our list of phases has no other structure of this formula, so none was compared."], "structure": {"cell": {"a": 5.998, "b": 8.537, "c": 4.21}, "sites": [["V", "4e", 0.25, 0.25, 0], ["V", "4h", 0.2439, 0, 0.5], ["V", "4j", 0, 0.2508, 0.5], ["Mo", "2a", 0, 0, 0], ["Rh", "2b", 0.5, 0, 0]], "relaxed_in": "r²SCAN", "before_relaxation": {"source": "a calculated one from the Alexandria database", "space_group": "Cmmm", "cell": {"a": 6.025, "b": 8.595, "c": 4.239}, "sites": [["V", "4e", 0.25, 0.25, 0], ["V", "4h", 0.2436, 0, 0.5], ["V", "4j", 0, 0.2507, 0.5], ["Mo", "2a", 0, 0, 0], ["Rh", "2b", 0.5, 0, 0]]}}, "values": {"formation_energy_eV_per_atom": -0.225, "energy_above_hull_meV_per_atom": 7, "cohesive_energy_eV_per_atom": 5.11, "band_gap_eV": 0.0, "states_at_fermi_level_per_eV_per_atom": 0.76, "unenhanced_sommerfeld_coefficient_mJ_per_K2_per_mol_of_atoms": 1.79, "density_g_per_cm3": 7.77, "volume_Å3_per_atom": 13.47, "magnetic_order": "none", "dimensions_of_bonding": 3, "is_polar": false, "nearest_neighbours_Å": {"V–Mo": 2.56, "V–V": 2.58, "V–Rh": 2.61}, "neighbours": {"V1": "10 V (4 at 2.58 and 6 at 3.00 Å), 2 Mo at 2.61 Å and 2 Rh at 2.61 Å", "V2": "2 Mo at 2.56 Å, 10 V at 2.59 to 3.07 Å and 2 Rh at 2.61 Å", "V3": "10 V (8 at 2.58 to 2.62 and 2 at 3.00 Å), 2 Rh at 2.99 Å and 2 Mo at 3.00 Å", "Mo": "12 V (4 at 2.56, 4 at 2.61 and 4 at 3.00 Å) and 2 Rh at 3.00 Å", "Rh": "12 V (8 at 2.61 and 4 at 2.99 Å) and 2 Mo at 3.00 Å"}, "lowest_mixture_of_other_formulas": [{"formula": "V7Rh", "space_group": "I4/mmm", "share_of_atoms": 0.375, "formation_energy_eV_per_atom": -0.214, "structure_is_from": "Alexandria"}, {"formula": "V3Mo2", "space_group": "R-3m", "share_of_atoms": 0.312, "formation_energy_eV_per_atom": -0.121, "structure_is_by_analogy": true}, {"formula": "V3Rh", "space_group": "Pm-3n", "share_of_atoms": 0.312, "formation_energy_eV_per_atom": -0.365, "structure_is_from": "the Materials Project"}], "energy_above_that_mixture_meV_per_atom": 7}, "notes_on_the_results": {"notes": ["The relaxed crystal is itself among the listed phases, one from Alexandria.", "No lower state came from starting with parallel or opposed spins."]}, "run_times": {"relaxation_and_ground_state": ["The learned potential PET-OMat, first guess at the structure, which DFT may not use (8 atoms): 12 s on 4 vCPUs (Intel Xeon).", "r²SCAN single point, 13 runs (8 atoms): from 9 s (288 k-points, light settings) to 35 s (288 k-points, spin-polarised, light settings) on 4 vCPUs (AMD EPYC), summing to 3.5 min.", "r²SCAN single point, 5 runs (16 atoms, spin-polarised, light settings): from 12 s to 19 s (both of those: 144 k-points) on 16 vCPUs (AMD EPYC), summing to 72 s.", "r²SCAN relaxation, 2 runs (8 atoms): 9 s (360 k-points, 6 steps) and 24 s (768 k-points, 5 steps) on 16 vCPUs (AMD EPYC).", "r²SCAN single point with band energies (8 atoms, 420 k-points, bands at 346 k-points): 7 s on 16 vCPUs (AMD EPYC).", "Together these used 45 vCPU-minutes."]}}